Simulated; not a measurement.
{"formula": "BiGaTe", "space_group": "Cm", "property": "point defect", "of": {"defect": "F on Te's site", "site": ["Te", "2a", 0.2502, 0, 0.6809]}, "method": {"name": "HSE06 supercell at one k-point, with the atoms held where r²SCAN+rVV10 left them after a search in PBEsol, and corrected for its size", "program": "VASP 6.6.1, with our DFT code for the band gap and the permittivities, and pydefect 0.10.1 for the correction"}, "notes": ["Charges from +1 to −1 were calculated, in a supercell of 48 atoms whose images lie 10.8 Å apart. There, at one mean-value k-point, away from Γ, VASP relaxed 13 defect structures with PBEsol, and then, with r²SCAN+rVV10, the best at each charge that the defect held. A relaxation stops, often at its first step in the second functional, once it is predicted to gain under 4 meV more in the first or 8 meV in the second, and that gain is counted. One that runs out of steps may have up to 50 meV left. The size correction (after Kumagai and Oba) uses a static permittivity of 9.5 to 13.8 by axis. Of two sites it is on the one that is lowest at a charge of +1, by 0.17 eV in PBEsol. Its other charges were started only there, and on another site its levels may differ.", "Only the nearest neighbours are listed, so longer bonds may be left out.", "The remaining notes are on the crystal's structure and ground state.", "The ground state's two gaps alone don't show whether spin–orbit coupling has inverted the bands.", "Without spin–orbit coupling, the gap in r²SCAN+rVV10 of a compound of Pb, Bi or Po can be far wider than the real one, as it is in PbTe and Bi₂Te₃.", "With spin–orbit coupling a gap in r²SCAN+rVV10 is usually too narrow, unless the bands are inverted, so it needn't be nearer the real one than the gap without."], "values": {"host_band_gap_eV": 1.5, "stable_charges": [1, -1], "transition_levels": [{"charges": "+1/-1", "above_valence_band_eV": 0.85, "below_conduction_band_eV": 0.64}]}, "structure": {"cell": {"a": 16.307, "b": 4.151, "c": 6.856, "beta": 115.49}, "sites": [["Bi", "2a", 0, 0, 0], ["Bi", "2a", 0.4931, 0, 0.678], ["Ga", "2a", 0.1836, 0, 0.2512], ["Ga", "2a", 0.674, 0, 0.7872], ["Te", "2a", 0.2502, 0, 0.6809], ["Te", "2a", 0.7798, 0, 0.2101]], "relaxed_in": "r²SCAN+rVV10", "starting_structure": "a calculated one from the Alexandria database"}, "ground_state": {"method": "r²SCAN+rVV10", "program": "our DFT code", "energy_above_hull_meV_per_atom": 52, "magnetic_order": "none"}, "notes_on_the_results": {"notes": ["VASP then ran HSE06 on three of the defect's structures and on the perfect cell, with the atoms held. Those are the states that were stable in r²SCAN or might become so, and the hybrid hasn't tested any other charge. The valence-band top is the perfect cell's highest level, moved by r²SCAN's step from its k-point to the true top, and the gap of 1.5 eV is HSE06's by our DFT code. These values leave out spin–orbit coupling, which narrows the ground state's gap by 0.59 eV.", "As the Fermi level rises through the gap, the defect's charge goes from +1 to −1. (+1/−1) lies 0.85 eV above the valence-band top and 0.64 eV below the conduction-band bottom. It takes more than one electron at once (negative U), and there the charge 0 lies 0.20 eV higher.", "Counting from the valence-band top, the study from r²SCAN+rVV10's energies, in the same gap, has (+1/−1) at 0.69 eV.", "At a charge of +1, it has 2 Ga at 2.02 Å, where Te had 3 Ga at 2.67 Å (of which 1 Ga is now 3.68 Å away), and lies 1.1 Å off the site. At a charge of −1, it has 2 Ga at 1.92 to 2.10 Å, where Te had 3 Ga at 2.67 Å (of which 1 Ga is now 3.19 Å away), and lies 1.0 Å off the site, and one Ga atom has moved 1.2 Å towards the defect's site."], "on_the_method": {"known_error": "Twenty donors' levels were 0.13 eV from measured ones on average, but the eight deeper than 0.1 eV were 0.3 off and the worst 1.2."}}, "run_times": {"this_property": ["Our DFT code, r²SCAN single point, 2 runs (6 atoms): 8 s (48 k-points) and 18 s (200 k-points) on 4 vCPUs (AMD EPYC).", "Our DFT code, r²SCAN single point with band energies, 5 runs (6 atoms): from 10 s (48 k-points, bands at 11 k-points) to 24 s (135 k-points, bands at 4 k-points) on 4 vCPUs, summing to 90 s.", "Our DFT code, HSE06 single point with band energies (6 atoms, 80 k-points, bands at 5 k-points): 3.4 min on 16 vCPUs (Intel Xeon).", "Our DFT code, r²SCAN DFPT Γ-point phonons, permittivity and Born charges with their ground state (6 atoms, 135 k-points, 525-point k-mesh for the density and further k-points of its own for the field's response): 2.6 min on 16 vCPUs (Intel Xeon).", "pydefect, finite-size charge corrections, 13 runs: 2 s each on 4 vCPUs (Intel Xeon), summing to 26 s.", "Its runs, timed or not, include those on the perfect crystal, and the semilocal search for the defect's structures."]}}